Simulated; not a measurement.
{"title": "Ligand swap with a co-reactant, on α-cristobalite SiO₂(101) with 4.9 single silanols per nm²: first InCl₃ monomer binds at O–H and loses Cl as HCl; and in this step Sb(SiMe₃)₃ binds to the grafted group, whose Cl leaves with one SiMe₃", "sort": "ligand swap with a co-reactant", "process": "Steps of this sort occur in a co-reactant's half-cycle of atomic layer deposition. These molecules and this surface are one of many combinations that were calculated for comparison, and need not be a working process.", "equation": "O–InCl₂* + Sb(SiMe₃)₃ → O–InCl(Sb(SiMe₃)₂)* + SiMe₃Cl", "notation": "A star marks what is bound to the surface. The atoms before a grafted atom count the surface's hydrogens that its ligands have taken, and it may be bonded to more. SiMe₃ is trimethylsilyl.", "surface": "α-cristobalite SiO₂(101) with 4.9 single silanols per nm², carrying the product of O–H* + InCl₃ → O–InCl₂* + HCl. Its In atom is bonded to one O and one OH of the face's own", "molecules": ["InCl₃, indium trichloride", "Sb(SiMe₃)₃, tris(trimethylsilyl)antimony"], "series": [{"series": "on α-cristobalite SiO₂(101) with 4.9 single silanols per nm²: first MCl₃ binds at O–H and loses Cl as HCl; and in this step Sb(SiMe₃)₃ binds to the grafted group, whose Cl leaves with one SiMe₃", "what_changes": "the central atom M", "here": "In"}, {"series": "on α-cristobalite SiO₂(101) with 4.9 single silanols per nm²: first InCl₃ monomer binds at O–H and loses Cl as HCl; and in this step a molecule binds to the grafted group, whose Cl leaves with one SiMe₃", "what_changes": "the molecule", "here": "Sb(SiMe₃)₃"}], "method": {"slab": "The slab was cut from the bulk crystal, with two sheets of tetrahedra. Its lowest layers are held at the bulk's places, and their cut bonds are capped with H. Its top was annealed with the learned potential PET-MAD-S 1.6, and r²SCAN+rVV10 then chose among several forms. The cell has r²SCAN+rVV10's own lattice constants. For this record DFT relaxed all but the 40 held atoms of the slab's 114 (InSi₃₂H₁₅O₆₄Cl₂), in a periodic cell of 12.86 by 12.86 Å at 99° (1.63 nm²) that is 27.5 Å high.", "dft": "Plane-wave PAW DFT in our DFT code, with a cutoff of 540 eV (around which the plane waves fade out), the Γ point alone, Gaussian smearing of 0.01 eV and a dipole correction. Each gas is one molecule in a box, at the same cutoff. Structures were converged on r²SCAN+rVV10's own forces, to 0.03 eV/Å unless a doubt says otherwise, by our optimiser, in which a learned potential only chooses the next point. Each energy is then a single point with a search for lower electronic states, magnetic ones included. The values in HSE06-D3(BJ), rev-vdW-DF2, RPBE and ωB97M-V are such single points on r²SCAN+rVV10's structures, and not those methods' own minima or saddles. RPBE has no dispersion term, so can put a state that dispersion binds, as it does a large adsorbed molecule, far too high.", "search": "Paths were searched with the potential PET-MAD (PET-MAD-S 1.6, learned from r²SCAN without spin), with D3(BJ) added. From 2 choices of reacting atoms it relaxed 224 poses with the bonds half made, tried to climb from 35 of them to saddles, and drove the bonds from 20 other starts, and found 38 paths, repeats included. A second learned potential made 192 further searches for saddles and relaxed 200 poses of the adsorbed gas. 10 of the lowest paths were then tried in DFT. The record gives one that runs downhill from the gas if there is one, and otherwise the lowest, preferring those without side reactions. Each saddle has a negative curvature in DFT, and was followed down on both sides. A lower path, or another reaction altogether, may exist. Any barrier between the gas and the path's start wasn't searched for in DFT.", "zero_point_terms": "They are harmonic, from the vibrations of 12 atoms at and around the reacting bonds, with all the others held. Each is for r²SCAN+rVV10's own states, and needn't suit a method whose value is between others. None is given for a value whose free molecule isn't wholly among those atoms.", "warnings": "The optimiser's points go through the program's interface for dynamics, which can warn of a trajectory's energy whenever the search jumps to an unrelated structure. A real change of electronic state at a given structure shows against its single point, and is then listed as a doubt."}, "known_errors": ["This sort of step hasn't been checked against measurements. Where 17 of our saddles' energies from the gas were set against experiments, mostly for small molecules on silicon and metals, r²SCAN+rVV10 was off by 0.38 eV on average (70% of their mean size), and too low in 16. On the same structures the error was 0.30 eV (55%) in rev-vdW-DF2, 0.28 eV (51%) in RPBE.", "In 97 random steps of this kind, searched with one potential, a second search with twice the tries found a path more than 0.1 eV lower, or one with no barrier, in 16, where barriers averaged 0.9 eV. Three slower ones hadn't ended, and neither search can find a mechanism that wasn't among its routes.", "On our structures, mostly of non-metals, VASP's single points repeated 133 of r²SCAN+rVV10's barriers to 0.008 eV on average (1% of their mean size), and 159 reaction energies to 0.012 eV (1%). A finer k-mesh moved such values by under 0.01 eV on average (under 1%), and by 0.17 eV at most.", "Energies are electronic ones, extrapolated to no smearing, with no zero-point, thermal or entropy terms and no spin–orbit coupling. They hold for this slab and coverage, and the slab's size wasn't varied for this case."], "reacting_bonds": {"site_and_mechanism": "through a ring of four atoms", "bonds_to_form": ["In112–Sb115", "Si117–Cl114"], "bonds_to_break": ["Sb115–Si117"], "bonds_free_to_break_or_stay": ["In112–Cl114"]}, "outcome": "One saddle was found on the path.", "values": [{"quantity": "barrier"}, {"quantity": "saddle's energy from the gas"}, {"quantity": "reverse barrier"}, {"quantity": "adsorption energy", "definition": "The energy of the adsorbed complex less that of the reactants apart. It's negative where the gas binds, before it reacts. Only places near the reacting sites were searched.", "eV": {"r²SCAN+rVV10": -1.59, "HSE06-D3(BJ)": -1.8, "rev-vdW-DF2": -1.47, "RPBE": -0.32, "ωB97M-V": -1.64}, "agreement": "The slab's 4 methods with dispersion agree on the sign, and span 0.33 eV, or 21% of r²SCAN+rVV10's value. RPBE, without dispersion, has the same sign as r²SCAN+rVV10."}, {"quantity": "reaction energy", "definition": "The energy of the products apart less that of the reactants apart. It's negative where the step releases energy. The surface after was relaxed from this path's end, and may not be in its lowest form.", "eV": {"r²SCAN+rVV10": -1.3, "HSE06-D3(BJ)": -1.36, "rev-vdW-DF2": -1.28, "RPBE": -0.8, "ωB97M-V": -1.33}, "agreement": "The slab's 4 methods with dispersion agree on the sign, and span 0.08 eV, or 6% of r²SCAN+rVV10's value. RPBE, without dispersion, has the same sign as r²SCAN+rVV10."}, {"quantity": "reaction energy before anything leaves", "definition": "The energy of the path's end less that of the reactants apart.", "eV": {"r²SCAN+rVV10": -1.89, "HSE06-D3(BJ)": -2.1, "rev-vdW-DF2": -1.87, "RPBE": -0.6, "ωB97M-V": -1.99}, "agreement": "The slab's 4 methods with dispersion agree on the sign, and span 0.23 eV, or 12% of r²SCAN+rVV10's value. RPBE, without dispersion, has the same sign as r²SCAN+rVV10."}, {"quantity": "desorption energy of what leaves", "definition": "The energy of the products apart less that of the path's end. It includes the surface's relaxation afterwards, and no barrier to it was searched for.", "eV": {"r²SCAN+rVV10": 0.59, "HSE06-D3(BJ)": 0.74, "rev-vdW-DF2": 0.59, "RPBE": -0.2, "ωB97M-V": 0.65}, "agreement": "The slab's 4 methods with dispersion agree on the sign, and span 0.15 eV, or 25% of r²SCAN+rVV10's value. RPBE, without dispersion, has the opposite sign to r²SCAN+rVV10."}], "notes": ["A separate search over sites and conformers found no product of this equation alone that lies more than 0.05 eV below this path's."], "states": {"about": "All of these are r²SCAN+rVV10's, unless a key names another method. An atom's number is its place in the cell, and a bonded neighbour is any atom within about 1.3 times the sum of the covalent radii, which at a saddle can be a mere contact. Energies count from the surface before the step, with any arriving gas far away. An imaginary wavenumber is from DFT's curvature along a direction that the optimiser's model gave, so its size is a lower limit. A slab's gap and edges are those of the whole thin slab at its k-points, surface states and underside included, so they aren't the material's own. Where a molecule has no bound empty level, its LUMO is a state of its box. The dipole is the whole cell's, and is positive where its positive end is on top.", "in_order": [{"state": "the surface before the step", "is": "a minimum", "lengths_Å": {"In112–Cl114": 2.34}, "bonded_neighbours_Å": {"In112": "O98 1.99, O105 2.23, Cl113 2.33, Cl114 2.34", "Cl114": "In112 2.34"}, "bader_charges_e": {"In112": 1.82, "Cl114": -0.59}, "gap_eV": {"r²SCAN+rVV10": 5.21, "HSE06-D3(BJ)": 6.35}, "band_edges_from_the_vacuum_eV": {"r²SCAN+rVV10": {"highest_filled": -8.3, "lowest_empty": -3.09}, "HSE06-D3(BJ)": {"highest_filled": -9.15, "lowest_empty": -2.79}}, "dipole_e_Å": -0.28}, {"state": "the arriving gas", "is": "a molecule of Si₃SbC₉H₂₇", "lengths_Å": {"Sb115–Si117": 2.58}, "bonded_neighbours_Å": {"Sb115": "Si117 2.58, Si143 2.58, Si130 2.58", "Si117": "C118 1.88, C116 1.88, C119 1.88, Sb115 2.58"}, "bader_charges_e": {"Sb115": -0.41, "Si117": 2.31}, "homo_lumo_gap_eV": {"r²SCAN+rVV10": 4.91, "HSE06-D3(BJ)": 4.94}}, {"state": "the adsorbed complex", "is": "a minimum off the path, the lowest that was found with the gas whole, which may lie at another site", "energy_eV": -1.59, "lengths_Å": {"Sb115–Si117": 2.58, "Sb115–In112": 2.86, "Sb115–Cl114": 3.93}, "bonded_neighbours_Å": {"In112": "O98 2.01, O105 2.53, Cl113 2.41, Cl114 2.44, Sb115 2.86", "Cl114": "In112 2.44", "Sb115": "Si143 2.58, Si117 2.58, Si130 2.59, In112 2.86", "Si117": "C118 1.86, C119 1.87, C116 1.87, Sb115 2.58"}, "bader_charges_e": {"In112": 1.63, "Cl114": -0.66, "Sb115": -0.64, "Si117": 2.46, "sum over the atoms from the gas": 0.44}, "gap_eV": {"r²SCAN+rVV10": 4.13, "HSE06-D3(BJ)": 4.76}, "dipole_e_Å": 0.99}, {"state": "the path's start", "is": "a minimum", "energy_eV": -1.52, "lengths_Å": {"In112–Sb115": 2.81, "Si117–Cl114": 4.21, "Sb115–Si117": 2.59, "In112–Cl114": 2.52}}, {"state": "the saddle", "is": "a saddle", "energy_eV": -0.47, "lengths_Å": {"In112–Sb115": 2.72, "Si117–Cl114": 2.79, "Sb115–Si117": 2.91, "In112–Cl114": 3.66}, "angles_deg": {"Si117–Sb115–In112": 116, "Cl114–In112–Sb115": 62, "Sb115–Si117–Cl114": 73, "In112–Cl114–Si117": 94}, "imaginary_wavenumber_per_cm": 116, "bonded_neighbours_Å": {"In112": "O98 2.02, O105 2.23, Cl113 2.41, Sb115 2.72", "Cl114": "none", "Sb115": "Si130 2.60, Si143 2.63, Si117 2.91, In112 2.72", "Si117": "C118 1.87, C119 1.87, C116 1.87, Sb115 2.91"}, "bader_charges_e": {"In112": 1.41, "Cl114": -0.72, "Sb115": -0.38, "Si117": 2.6}, "gap_eV": {"r²SCAN+rVV10": 3.46, "HSE06-D3(BJ)": 4.05}, "dipole_e_Å": 0.68}, {"state": "the path's end", "is": "a minimum", "energy_eV": -1.89, "lengths_Å": {"In112–Sb115": 2.71, "Si117–Cl114": 2.13, "Sb115–Si117": 4.56, "In112–Cl114": 5.36}, "bonded_neighbours_Å": {"In112": "O98 2.03, O105 2.32, Cl113 2.41, Sb115 2.71", "Cl114": "Si117 2.13", "Sb115": "Si130 2.59, Si143 2.62, In112 2.71", "Si117": "C119 1.85, C116 1.85, C118 1.86, Cl114 2.13"}, "bader_charges_e": {"In112": 1.31, "Cl114": -0.8, "Sb115": -0.36, "Si117": 2.94}, "gap_eV": {"r²SCAN+rVV10": 3.75, "HSE06-D3(BJ)": 4.33}, "dipole_e_Å": 0.52}, {"state": "the surface after the step", "is": "a minimum", "lengths_Å": {"In112–Sb115": 2.72}, "bonded_neighbours_Å": {"In112": "O98 2.03, O105 2.33, Cl113 2.39, Sb115 2.72", "Sb115": "Si130 2.59, Si143 2.62, In112 2.72"}, "bader_charges_e": {"In112": 1.32, "Sb115": -0.43}, "gap_eV": {"r²SCAN+rVV10": 3.98, "HSE06-D3(BJ)": 4.55}, "band_edges_from_the_vacuum_eV": {"r²SCAN+rVV10": {"highest_filled": -5.88, "lowest_empty": -1.89}, "HSE06-D3(BJ)": {"highest_filled": -6.23, "lowest_empty": -1.67}}, "dipole_e_Å": 0.47}, {"state": "the leaving gas", "is": "a molecule of SiC₃H₉Cl", "lengths_Å": {"Si117–Cl114": 2.08}, "bonded_neighbours_Å": {"Cl114": "Si117 2.08", "Si117": "C118 1.86, C119 1.86, C116 1.86, Cl114 2.08"}, "bader_charges_e": {"Cl114": -0.81, "Si117": 2.96}, "homo_lumo_gap_eV": {"r²SCAN+rVV10": 7.09, "HSE06-D3(BJ)": 7.36}}]}, "structures": {"about": "Positions in Å of the reacting groups and the atoms that hold them, with the vacuum along +z. The slab is periodic in its plane, so two bonded atoms may be printed a cell apart. The minima and saddles are r²SCAN+rVV10's.", "the path's start": "O98 1.65 11.14 13.92; O105 4.75 11.70 14.18; In112 2.94 11.10 15.51; Cl113 2.81 13.38 16.30; Cl114 5.00 9.98 16.45; Sb115 1.33 9.67 17.32; C116 2.42 6.49 15.97; Si117 2.07 7.21 17.64; C118 0.64 6.33 18.48; C119 3.57 7.21 18.74; H120 3.21 7.03 15.45; H121 1.54 6.48 15.33; H122 2.75 5.45 16.09; H123 0.40 6.78 19.45; H124 0.91 5.29 18.65; H125 -0.26 6.35 17.86; H126 3.34 7.59 19.74; H127 4.37 7.83 18.32; H128 3.95 6.19 18.85; C129 3.39 11.27 19.80; Si130 1.57 10.91 19.56; C131 0.91 9.80 20.91; C132 0.57 12.48 19.43; H133 3.55 11.76 20.76; H134 3.99 10.36 19.77; H135 3.75 11.94 19.01; H136 -0.14 9.54 20.74; H137 1.47 8.87 20.98; H138 0.97 10.31 21.88; H139 0.68 13.06 20.35; H140 0.92 13.09 18.59; H141 -0.49 12.27 19.29; C142 -1.43 11.37 15.78; Si143 -1.11 9.69 16.52; C144 -1.15 8.32 15.27; C145 -2.24 9.33 17.97; H146 -0.70 11.59 15.00; H147 -2.43 11.40 15.34; H148 -1.37 12.16 16.54; H149 -2.16 8.21 14.89; H150 -0.49 8.55 14.43; H151 -0.84 7.36 15.70; H152 -3.27 9.27 17.63; H153 -2.18 10.12 18.73; H154 -1.99 8.38 18.45", "the saddle": "O98 1.48 11.27 13.79; O105 4.81 11.54 14.23; In112 2.86 11.26 15.27; Cl113 2.90 13.51 16.13; Cl114 5.92 9.44 16.14; Sb115 2.66 9.18 17.01; C116 3.23 6.00 15.91; Si117 4.60 7.04 16.66; C118 4.76 6.88 18.51; C119 6.20 6.39 15.95; H120 2.94 6.37 14.93; H121 2.35 5.98 16.55; H122 3.60 4.97 15.77; H123 5.36 7.70 18.92; H124 5.28 5.95 18.73; H125 3.79 6.87 19.02; H126 7.07 6.86 16.40; H127 6.27 6.46 14.86; H128 6.20 5.31 16.19; C129 4.79 11.32 19.08; Si130 3.11 10.54 19.19; C131 3.01 9.35 20.63; C132 1.80 11.85 19.41; H133 5.02 11.83 20.02; H134 5.58 10.58 18.88; H135 4.83 12.06 18.28; H136 2.07 8.79 20.64; H137 3.83 8.64 20.65; H138 3.05 9.93 21.56; H139 2.02 12.41 20.33; H140 1.79 12.56 18.59; H141 0.80 11.43 19.52; C142 -0.53 10.96 16.61; Si143 0.04 9.20 16.90; C144 -0.51 8.14 15.48; C145 -0.60 8.54 18.54; H146 -0.25 11.29 15.60; H147 -1.62 10.98 16.67; H148 -0.14 11.68 17.33; H149 -1.60 8.18 15.40; H150 -0.11 8.52 14.54; H151 -0.21 7.10 15.59; H152 -1.70 8.52 18.51; H153 -0.30 9.16 19.38; H154 -0.25 7.52 18.72", "the path's end": "O98 1.43 11.35 13.76; O105 4.77 11.30 14.09; In112 2.78 11.18 15.28; Cl113 3.07 13.47 15.98; Cl114 6.27 7.28 16.40; Sb115 2.49 9.02 16.89; C116 3.87 5.30 15.64; Si117 5.30 5.43 16.81; C118 4.74 5.54 18.57; C119 6.60 4.14 16.55; H120 4.20 5.32 14.60; H121 3.15 6.10 15.80; H122 3.36 4.34 15.79; H123 5.57 5.71 19.25; H124 4.24 4.62 18.87; H125 4.02 6.36 18.69; H126 7.47 4.33 17.18; H127 6.94 4.11 15.51; H128 6.21 3.15 16.80; C129 4.93 10.94 18.75; Si130 3.17 10.36 19.01; C131 3.10 9.14 20.43; C132 2.07 11.83 19.40; H133 5.32 11.39 19.67; H134 5.59 10.12 18.48; H135 4.99 11.70 17.97; H136 2.09 8.74 20.56; H137 3.78 8.31 20.27; H138 3.38 9.64 21.36; H139 2.41 12.29 20.33; H140 2.12 12.58 18.61; H141 1.03 11.54 19.53; C142 -0.53 11.30 16.59; Si143 -0.08 9.50 16.85; C144 -0.77 8.47 15.46; C145 -0.75 8.90 18.50; H146 -0.25 11.63 15.58; H147 -1.61 11.41 16.68; H148 -0.06 11.97 17.32; H149 -1.85 8.58 15.41; H150 -0.36 8.79 14.50; H151 -0.53 7.41 15.59; H152 -1.84 8.99 18.50; H153 -0.36 9.49 19.34; H154 -0.50 7.85 18.67"}, "run_times": ["search for the lowest product with the learned potential PET-MAD and D3(BJ), 2 runs (116 to 154 atoms): 577 to 978 s each on 16 vCPUs (AMD EPYC).", "first guesses at the step's saddles with the learned potential PET-MAD and D3(BJ), 2 runs (116 to 154 atoms): 306 to 845 s each on 16 vCPUs (AMD EPYC, Intel Xeon).", "relaxations with a learned potential, and not DFT, 3 runs (114 to 154 atoms): 46 to 48 s each on one shared H100.", "checks of the proposed structures with the learned potential PET-MAD and D3(BJ), 3 runs (116 to 154 atoms): 61 to 336 s each on 8 vCPUs (AMD EPYC, Intel Xeon).", "r²SCAN+rVV10 relaxation in our DFT code, with the learned potential PET-MAD choosing the steps, 16 runs (112 to 154 atoms): 25 to 188 s each on 16 vCPUs (AMD EPYC, Intel Xeon).", "r²SCAN+rVV10 single point in our DFT code, with a search for lower electronic states, 19 runs (112 to 154 atoms): 40 to 290 s each on 16 vCPUs (AMD EPYC, AMD EPYC 9755, Intel Xeon, Intel Xeon Platinum 8488C).", "r²SCAN+rVV10 relaxation of a molecule in our DFT code, with the learned potential PET-MAD choosing the steps, 2 runs (4 to 14 atoms): 41 to 45 s each on 8 vCPUs (AMD EPYC, Intel Xeon).", "r²SCAN+rVV10 single point of a molecule in our DFT code, with a search for lower electronic states, 2 runs (4 to 14 atoms): 50 to 51 s each on 8 vCPUs (AMD EPYC 9755, Intel Xeon).", "search for the step's paths with the learned potential PET-MAD and D3(BJ) (154 atoms): 8,058 s on 16 vCPUs (AMD EPYC).", "searches for saddles and their ends with a learned potential, and not DFT, 3 runs (154 atoms): 56 to 187 s each on one shared H100.", "turning groups about their bonds, with no energies: 3 s on 4 vCPUs (AMD EPYC).", "r²SCAN+rVV10 relaxation of a molecule in our DFT code, with the learned potential PET-MAD choosing the steps (40 atoms): 32 s on 16 vCPUs (AMD EPYC).", "r²SCAN+rVV10 single point of a molecule in our DFT code, with a search for lower electronic states (40 atoms): 91 s on 16 vCPUs (Intel Xeon).", "r²SCAN+rVV10 search for saddles and their ends in our DFT code, with the learned potential PET-MAD choosing the steps (154 atoms): 5,696 s on 16 vCPUs (Intel Xeon).", "rev-vdW-DF2 single point of a molecule in our DFT code, with a search for lower electronic states (40 atoms): 25 s on 16 vCPUs (AMD EPYC).", "RPBE single point of a molecule in our DFT code, with a search for lower electronic states (40 atoms): 51 s on 16 vCPUs (Intel Xeon).", "HSE06-D3(BJ) single point of a molecule in our DFT code, with a search for lower electronic states (40 atoms): 102 s on 16 vCPUs (AMD EPYC).", "ωB97M-V single point of a molecule in our DFT code, with a search for lower electronic states (40 atoms): 185 s on 16 vCPUs (AMD EPYC).", "rev-vdW-DF2 single point of a molecule in our DFT code, with a search for lower electronic states (14 atoms): 43 s on 8 vCPUs (AMD EPYC 9755).", "RPBE single point of a molecule in our DFT code, with a search for lower electronic states (14 atoms): 18 s on 8 vCPUs (AMD EPYC).", "HSE06-D3(BJ) single point of a molecule in our DFT code, with a search for lower electronic states (14 atoms): 49 s on 8 vCPUs (AMD EPYC 9755).", "ωB97M-V single point of a molecule in our DFT code, with a search for lower electronic states (14 atoms): 106 s on 8 vCPUs (AMD EPYC).", "rev-vdW-DF2 single point in our DFT code, with a search for lower electronic states (114 atoms): 92 s on 16 vCPUs (Intel Xeon).", "RPBE single point in our DFT code, with a search for lower electronic states (114 atoms): 23 s on 16 vCPUs (AMD EPYC).", "HSE06-D3(BJ) single point in our DFT code, with a search for lower electronic states (114 atoms): 17 s on one H100.", "ωB97M-V single point in our DFT code, with a search for lower electronic states (114 atoms): 32 s on one H100.", "rev-vdW-DF2 single points on 4 structures in our DFT code, with a search for lower electronic states (154 atoms): 180 s on 16 vCPUs (AMD EPYC).", "RPBE single points on 4 structures in our DFT code, with a search for lower electronic states (154 atoms): 296 s on 16 vCPUs (Intel Xeon).", "HSE06-D3(BJ) single points on 4 structures in our DFT code, with a search for lower electronic states (154 atoms): 60 s on one H100.", "ωB97M-V single points on 4 structures in our DFT code, with a search for lower electronic states (154 atoms): 134 s on one H100.", "r²SCAN+rVV10 force constants by finite differences in our DFT code, 6 runs (40 to 154 atoms): 293 to 1,297 s each on 16 vCPUs (AMD EPYC, Intel Xeon).", "r²SCAN+rVV10 force constants by finite differences in our DFT code (14 atoms): 178 s on 8 vCPUs (AMD EPYC)."]}